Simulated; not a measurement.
{"formula": "Rb2Np3RuO12", "space_group": "R-3m", "property": "band gap", "method": {"name": "HSE06, without phonons or spin–orbit coupling", "program": "dft", "known_error": "We have no test on such magnets, and in our tests on four magnetic dioxides of actinides HSE06 missed the measured gap by 0.3 eV on average."}, "notes": ["The least direct gap is taken within one spin.", "HSE06 with spin–orbit coupling isn't set up here for magnets.", "Spin–orbit coupling, which is left out, splits a partly filled f shell, and may change this gap markedly.", "Coordinates of k are in the reciprocal axes of the conventional cell.", "The remaining notes are on the crystal's structure and ground state.", "A partly filled 5f shell has several states in r²SCAN, and a calculation can end in one that is up to 0.1 eV per atom above the lowest, with another gap and another ranking of the magnetic orders.", "The ground state's moments on neptunium are the spins alone, without the orbital moments that spin–orbit coupling brings. The real moments on neptunium, and their order, may be quite different, or they may vanish.", "r²SCAN puts the filled 5f levels of neptunium too high and the empty ones too low, which can close a gap, and then makes its magnetic order unreliable.", "Without a U, r²SCAN can turn an insulating oxide or halide with moments into a metal.", "The magnetic orders were compared without spin–orbit coupling, which is strong on Ru, and can change which is lowest.", "r²SCAN can give a metal moments that are too large, or that the real one lacks, and can choose the wrong order."], "caution": "Some of these results are doubtful; see the notes after them.", "structure": {"cell": {"a": 7.778, "c": 17.869}, "sites": [["Rb", "6c", 0, 0, 0.3682], ["Np", "9d", 0.5, 0, 0.5], ["Ru", "3a", 0, 0, 0], ["O", "18h", 0.1207, 0.8793, 0.9392], ["O", "18h", 0.1279, 0.8721, 0.1952]], "relaxed_in": "r²SCAN", "starting_structure": "a calculated one from the Alexandria database"}, "values": {"band_gap_eV": 1.45, "gap_type": "indirect", "valence_top_at": "Γ", "conduction_bottom_at": "zone-boundary point k = (0, 0, 1.5)", "least_direct_gap_eV": 1.49, "least_direct_gap_at": "zone-boundary point k = (0, 0, 1.5)", "band_gap_with_spin_orbit_eV": null}, "ground_state": {"method": "r²SCAN", "program": "dft", "energy_above_hull_meV_per_atom": 55, "band_gap_eV": 0.0, "band_gap_with_spin_orbit_eV": 0.0, "magnetic_order": "ferrimagnetic", "kind_of_order_is_decided_in_this_method": false}, "notes_on_the_results": {"notes": ["Both edges belong to the minority spin.", "HSE06's state is the lower of two that were found with the d or f orbitals filled differently, by 2 meV per atom.", "HSE06 can hold up moments and open a false gap in a compound of a 4d or 5d metal that is really a metal, as many ruthenates and molybdates are.", "The structure was relaxed as a metal's, since r²SCAN leaves it no gap.", "The remaining notes are on the crystal's structure and ground state.", "The magnetic order is undecided, since the lowest states are too close to rank with confidence.", "In its magnetic order, a distortion strains the crystal by up to 0.2% and shifts atoms by up to 0.03 Å, which is averaged out in the structure that is given.", "Spin–orbit coupling takes the ground state's density of states at the Fermi level from 0.08 to 0.11 per eV per atom."]}, "run_times": {"this_property": ["HSE06 single point with band energies (18 atoms, 60 k-points, bands at 6 k-points, spin-polarised): 17 min on 16 vCPUs (Intel Xeon).", "HSE06 single point with band energies (18 atoms, 60 k-points, bands at 6 k-points, spin-polarised): 6.1 min on 32 vCPUs (Intel Xeon).", "PBEsol+U single point, 2 runs (18 atoms, 2×2×2 k-mesh, spin-polarised): 24 to 29 s each on 4 vCPUs (Intel Xeon).", "PBEsol+U search for the lowest filling of the orbitals (18 atoms, 2×2×2 k-mesh, spin-polarised, light settings): 2.5 min on 4 vCPUs (Intel Xeon).", "Together these used 7.9 vCPU-hours."]}}